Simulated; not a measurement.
{"property": "core-level binding energies and their shifts (XPS)", "surface": "bare Mo(110)", "species": "What this step leaves on the surface.", "step": "Ligand's decomposition on a metal, on bare Mo(110): first Cp is adsorbed alone; and in this step it breaks at its C–H bond", "equation": "C₅H₅* → C₅H₄* + H*", "notation": "A star marks what is bound to the surface.", "molecules": ["CpH, cyclopentadiene"], "structure_from": "r²SCAN+rVV10 in our DFT code relaxed it, after a search with a learned potential. In that functional the step's energy is -0.38 eV, where a negative one is downhill. That doesn't show that the step occurs, and the product may have lower forms.", "series": ["Core levels after a step on several surfaces: first Cp is adsorbed alone; and in this step it breaks at its C–H bond, changing the surface", "Core levels after a step on bare Mo(110): first L is adsorbed alone; and in this step it breaks at its C–H bond, changing the ligand L"], "slab": "The slab was cut from the bulk crystal, with 4 atomic layers. The lowest 2 are held at the bulk's places. Here its cell has 64 Mo, 5 C and 5 H in all, on 1.12 nm², which makes 0.89 of the added species per nm².", "definition": "A binding energy is the energy that takes one electron out of that atom's core shell, with the other electrons relaxed and the nuclei held, as in the main line of an X-ray photoelectron spectrum (XPS). It counts from the Fermi level. For a shift from a gas, the clean face's work function is added. A shift is this line less the other, so that a positive one is a higher binding energy. Its initial-state part is the change in the depth of the shell's Kohn–Sham level without a hole, and its final-state part is the rest, which is negative where the hole is better screened. Satellites, multiplets and vibrations are left out.", "method": "Plane-wave PAW DFT in VASP 6.6.1, in r²SCAN, RPBE and PBEsol, all on that one structure, with a cutoff of 450 eV, real-space projectors, Gaussian smearing of 0.15 eV, a Γ-centred 3×3 mesh, and the Coulomb kernel cut off across the vacuum. The PAW files are Mo_sv, C and H. Each energy is the difference of two self-consistent total energies, with and without the hole (ΔSCF). The hole is spherical and has no spin, and the rest of the core is frozen. The runs have no spin. The electron goes to the Fermi level. Our own classical correction, for a charge and its mirror image with the calculated dipole, takes out the repulsion of the hole's periodic images. Charges are Bader's, from critic2, and count the hole's own. They're only a rough guide to a shift, since a hole makes its atom's basin swell, and the border between two atoms of one element moves easily. So a species' gain of Bader electrons overstates what the hole draws from the slab, most of all where its atom is bonded to the surface. A bond here is a distance within about 0.4 Å of the sum of two covalent radii.", "scale": "The calculation gives only differences, so each functional is made to match one measured line of each element, which no shift depends on: C 1s at 290.84 eV in CH4 gas (as given by Wang and Chong, 2025); Mo 3d5/2 at 227.9 eV from the Fermi level in molybdenum (as given by the X-Ray Data Booklet).", "known_errors": "Our lab check was on faces of metals, clean and with atoms or small molecules. r²SCAN missed 19 measured shifts of the substrate's own top atoms by 0.07 eV on average, or 20% of their mean size (RPBE by 0.06 eV and PBEsol by 0.06 eV), and by 0.1 at most, and had the right sign in 15 of the 15 of 0.2 eV or more. It missed 34 binding energies by 0.20 eV on average, or 0.05% (RPBE by 0.26 eV and PBEsol by 0.27 eV), and by 0.7 at most. In a change of those from one species or surface to another it missed by 0.29 eV, or 23% of the changes' mean size. That met our own marks. It had no case like this one, with such a species on this sort of substrate, so these values' errors may be larger. On the molecules by which we chose the PAW files, r²SCAN's shifts differed on average from those of all-electron PySCF, whose whole core relaxes, by 0.05 eV for C (1%; 10 molecules; 0.03 eV in the final-state part alone) and 0.17 eV for Mo (3%; 4 molecules; 0.04 eV in the final-state part alone). In tests on Al, Cu or Ru, a line moved by 0.02 eV on average and 0.07 at most with the holes twice as far apart, at the same coverage (6 holes, in PBEsol); by 0.01 eV on average and 0.02 at most with a finer k-mesh (6 holes, in PBEsol); by 0.04 eV on average and 0.14 at most with a cutoff of 600 eV and exact projectors (6 holes, in r²SCAN). At the top of a tall species the holes' distance moved one by 0.11 eV. No thicker slab of a metal was tested. No shift of a surface species from a free molecule was checked against measurements, and such a one also has the error of the face's vacuum level. The lines are for this coverage, and include the field of the species in the other cells. In three PBEsol tests outside metals, a quarter of the coverage moved a line by 0.14 to 0.37 eV, or 14 to 27% of the species' change to the vacuum level. A line also depends on its structure: bonds 0.02 Å shorter moved one molecule's Hf 4f by 0.22 eV.", "substrate": {"about": "Its own lines are of a hole in a supercell of 64 atoms of the bulk crystal, at the slab's calculated lattice. The scales' crystals have lattices of their own, so even a pure metal's line can differ a little from the one that sets its scale.", "binding_energy_eV": {"Mo 3d5/2": {"r²SCAN": 227.9, "RPBE": 227.9, "PBEsol": 227.9}}, "clean_face's_work_function_eV": {"r²SCAN": 4.63, "RPBE": 4.45, "PBEsol": 4.74}, "work_function_with_the_species_in_r²SCAN_eV": 4.09}, "lines": [{"line": "C 1s", "atom": "C1", "which_is": "C in C5H4, bonded to 2 C, and to 2 Mo of the surface", "atoms_like_it_with_itself": 1, "bond_lengths_ang": {"C": [1.44, 1.45], "surface Mo": [2.17, 2.33]}, "height_over_the_clean_face's_outermost_heavy_atom_ang": 1.8, "binding_energy_eV": {"r²SCAN": 283.87, "RPBE": 283.91, "PBEsol": 284.08}, "shifts": [{"from": "free CpH's C bonded to H and 2 C (the mean of 2 such atoms, at 290.32 eV in r²SCAN)", "eV": {"r²SCAN": -1.81, "RPBE": -1.9, "PBEsol": -1.59}, "initial-state_part_in_r²SCAN_eV": 1.64, "final-state_part_in_r²SCAN_eV": -3.45}], "in_r²SCAN": {"bader_charge_without_and_with_the_hole_e": [-0.34, -1.18], "species'_gain_of_bader_electrons_with_the_hole": 0.85, "correction_for_the_hole's_images_already_included_eV": 0.0}}, {"line": "C 1s", "atom": "C2", "which_is": "C in C5H4, bonded to H and 2 C, and to 2 Mo of the surface", "atoms_like_it_with_itself": 2, "bond_lengths_ang": {"H": [1.11], "C": [1.44, 1.45], "surface Mo": [2.28, 2.46]}, "height_over_the_clean_face's_outermost_heavy_atom_ang": 2.0, "binding_energy_eV": {"r²SCAN": 284.65, "RPBE": 284.66, "PBEsol": 284.76}, "shifts": [{"from": "free CpH's C bonded to H and 2 C (the mean of 2 such atoms, at 290.32 eV in r²SCAN)", "eV": {"r²SCAN": -1.04, "RPBE": -1.15, "PBEsol": -0.91}, "initial-state_part_in_r²SCAN_eV": 2.12, "final-state_part_in_r²SCAN_eV": -3.16}], "in_r²SCAN": {"bader_charge_without_and_with_the_hole_e": [-0.32, -1.28], "species'_gain_of_bader_electrons_with_the_hole": 0.78, "correction_for_the_hole's_images_already_included_eV": 0.0}}, {"line": "C 1s", "atom": "C3", "which_is": "C in C5H4, bonded to H and 2 C, and to Mo of the surface", "atoms_like_it_with_itself": 2, "bond_lengths_ang": {"H": [1.08], "C": [1.42, 1.44], "surface Mo": [2.31]}, "height_over_the_clean_face's_outermost_heavy_atom_ang": 2.5, "binding_energy_eV": {"r²SCAN": 284.64, "RPBE": 284.63, "PBEsol": 284.72}, "shifts": [{"from": "free CpH's C bonded to H and 2 C (the mean of 2 such atoms, at 290.32 eV in r²SCAN)", "eV": {"r²SCAN": -1.04, "RPBE": -1.18, "PBEsol": -0.95}, "initial-state_part_in_r²SCAN_eV": 2.02, "final-state_part_in_r²SCAN_eV": -3.06}], "in_r²SCAN": {"bader_charge_without_and_with_the_hole_e": [-0.16, -1.27], "species'_gain_of_bader_electrons_with_the_hole": 0.77, "correction_for_the_hole's_images_already_included_eV": -0.01}}, {"line": "Mo 3d5/2", "atom": "Mo4", "which_is": "surface Mo bonded to 10 Mo, and to 5 C of the species", "atoms_like_it_with_itself": 1, "bond_lengths_ang": {"Mo": "2.77 to 3.30", "species C": [2.28, 2.31, 2.33, 2.34, 2.34]}, "height_over_the_clean_face's_outermost_heavy_atom_ang": 0.3, "binding_energy_eV": {"r²SCAN": 228.11, "RPBE": 228.09, "PBEsol": 228.1}, "shifts": [{"from": "the substrate's own line", "eV": {"r²SCAN": 0.21, "RPBE": 0.2, "PBEsol": 0.2}, "initial-state_part_in_r²SCAN_eV": 0.26, "final-state_part_in_r²SCAN_eV": -0.05}], "in_r²SCAN": {"bader_charge_without_and_with_the_hole_e": [0.43, -0.02], "correction_for_the_hole's_images_already_included_eV": 0.0}}, {"line": "Mo 3d5/2", "atom": "Mo5", "which_is": "surface Mo bonded to H and 10 Mo", "atoms_like_it_with_itself": 2, "bond_lengths_ang": {"H": [1.92], "Mo": "2.63 to 3.17"}, "height_over_the_clean_face's_outermost_heavy_atom_ang": 0.0, "binding_energy_eV": {"r²SCAN": 227.74, "RPBE": 227.72, "PBEsol": 227.72}, "shifts": [{"from": "the substrate's own line", "eV": {"r²SCAN": -0.15, "RPBE": -0.17, "PBEsol": -0.17}, "initial-state_part_in_r²SCAN_eV": -0.07, "final-state_part_in_r²SCAN_eV": -0.08}], "in_r²SCAN": {"bader_charge_without_and_with_the_hole_e": [0.1, -0.34], "range_of_the_like_atoms'_initial-state_shifts_from_this_one_eV": [0.0, 0.06], "correction_for_the_hole's_images_already_included_eV": 0.0}}, {"line": "Mo 3d5/2", "atom": "Mo6", "which_is": "surface Mo bonded to H and 10 Mo, and to C of the species", "atoms_like_it_with_itself": 2, "bond_lengths_ang": {"H": [2.14], "Mo": "2.61 to 3.17", "species C": [2.46]}, "height_over_the_clean_face's_outermost_heavy_atom_ang": 0.0, "binding_energy_eV": {"r²SCAN": 227.6, "RPBE": 227.59, "PBEsol": 227.6}, "shifts": [{"from": "the substrate's own line", "eV": {"r²SCAN": -0.3, "RPBE": -0.3, "PBEsol": -0.3}, "initial-state_part_in_r²SCAN_eV": -0.17, "final-state_part_in_r²SCAN_eV": -0.13}], "in_r²SCAN": {"bader_charge_without_and_with_the_hole_e": [0.1, -0.34], "range_of_the_like_atoms'_initial-state_shifts_from_this_one_eV": [0.0, 0.27], "correction_for_the_hole's_images_already_included_eV": 0.0}}, {"line": "Mo 3d5/2", "atom": "Mo7", "which_is": "surface Mo bonded to 10 Mo, and to C of the species", "atoms_like_it_with_itself": 1, "bond_lengths_ang": {"Mo": "2.61 to 3.17", "species C": [2.49]}, "height_over_the_clean_face's_outermost_heavy_atom_ang": 0.0, "binding_energy_eV": {"r²SCAN": 227.66, "RPBE": 227.65, "PBEsol": 227.66}, "shifts": [{"from": "the substrate's own line", "eV": {"r²SCAN": -0.24, "RPBE": -0.25, "PBEsol": -0.24}, "initial-state_part_in_r²SCAN_eV": -0.1, "final-state_part_in_r²SCAN_eV": -0.14}], "in_r²SCAN": {"bader_charge_without_and_with_the_hole_e": [0.1, -0.33], "correction_for_the_hole's_images_already_included_eV": 0.0}}], "agreement_of_the_functionals": {"shifts_whose_sign_they_agree_on": 7, "shifts_whose_sign_they_disagree_on": 0, "their_mean_span": "0.12 eV, or 17% of the shifts' mean size"}, "clean_face's_top_atoms'_binding_energies_in_r²SCAN_eV": ["Mo bonded to 10 Mo, 0.0 Å deep: 227.71", "Mo bonded to 14 Mo, 2.1 Å deep: 228.03"], "structure": {"about": "In Å, with z along the outward normal. The atoms with lines are numbered, and the rest of the species and the slab's nearest atoms follow.", "cell_ang": [[10.891, 0.0, 0.0], [-3.63, 10.268, 0.0], [0.0, 0.0, 20.0]], "atoms": ["C1 0.00 0.00 0.00", "C2 1.42 -0.09 0.26", "C3 1.93 1.16 0.75", "Mo4 1.18 1.42 -1.43", "Mo5 0.27 -3.73 -1.77", "Mo6 2.19 -1.22 -1.78", "Mo7 -1.62 1.48 -1.77", "C -0.33 1.35 0.36", "C 0.83 2.07 0.79", "H 1.99 -1.05 0.34", "H -1.35 1.77 0.44", "H 0.85 3.08 1.18", "H 2.93 1.35 1.11", "H -1.02 -2.89 -0.63", "Mo -0.72 -1.19 -1.66", "Mo -0.63 2.65 -3.88", "Mo 2.96 0.12 -3.89", "Mo 4.81 -1.17 -1.78", "Mo 1.15 -2.46 -3.89", "Mo -2.47 3.98 -1.79", "Mo 2.98 -3.75 -1.76", "Mo -0.65 -5.03 -3.90", "Mo -4.28 1.40 -1.76", "Mo -2.46 0.09 -3.89", "Mo -2.48 -3.74 -1.76", "Mo 3.93 1.40 -1.78", "Mo 0.26 4.01 -1.79", "Mo 2.07 2.67 -3.90", "Mo 0.25 0.10 -3.89", "Mo 3.89 -2.47 -3.92", "Mo -3.38 2.67 -3.92", "Mo 2.07 -5.03 -3.92", "Mo -1.58 -2.50 -3.95", "Mo 2.98 3.96 -1.79", "Mo -1.54 -6.31 -1.77", "Mo -3.37 -1.16 -1.78"]}, "run_times": ["the ground state of a slab in VASP, in PBEsol and then RPBE and then r²SCAN (74 atoms): 3,089 s on 16 vCPUs (AMD EPYC).", "a core hole of a slab in VASP, in PBEsol and then RPBE and then r²SCAN, 7 runs (74 atoms): 1,921 to 3,739 s each on 16 vCPUs (AMD EPYC, Intel Xeon)."]}